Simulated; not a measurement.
{"fragment": "CH3NC(C)O", "formula": "C3H3NO", "face": "Ru(10-11)", "about": "Part of a network of reactions for the thermal atomic layer deposition of Ru on itself. The slab was cut from the crystal at rev-vdW-DF2's lattice (a = 2.711, c = 4.276 Å), and is 6.5 Å thick, with its lowest 50% of atoms held. In rev-vdW-DF2 its surface energy is 10% above that of the lowest face that was tried, (0001). In rev-vdW-DF2's tests of this slab with Cl, CO and an adatom, a finer k-mesh than the energies' moved an energy of adsorption by up to 0.02 eV (1.0%), a wider cell (where the site was the same) by 0.008 eV (0.4%), and more held layers by 0.09 eV (4.8%), where the percentages are of those energies' mean size.", "method": "Plane-wave PAW DFT. rev-vdW-DF2 made the structures and vibrations, from starts that learned potentials proposed, and r²SCAN+rVV10, optB88-vdW and RPBE are single points on those structures. optB88-vdW is close kin to rev-vdW-DF2, so their agreement shows little, and RPBE has no dispersion, so it binds large fragments too weakly. A star marks what is adsorbed. Each fragment is alone in its cell on a clean face, where a film that grows is crowded and rough. Energies are electronic, with no zero-point energy unless they say so. The slab is Ru56, with its lowest 28 atoms held, in a cell of 0.93 nm² by 25 Å, with a dipole correction. Its k-mesh is 2×2 shifted for structures and 3×3 for energies, which are extrapolated from a Gaussian smearing of 0.2 eV. Each energy had a search for lower electronic states. rev-vdW-DF2's also tested for a magnet, and the other methods have spin only where it found one. Free molecules and solids were relaxed in rev-vdW-DF2 too, in cells and meshes of their own, and each method has one cutoff for them and the slab. Atoms count as bonded within 1.22 times the sum of their covalent radii plus 0.1 Å, and hollows of different stacking aren't told apart. Wavenumbers are with the slab held still, so by the reduced mass the stretch of a bond to one of its atoms is too low, by up to about half where that atom is much the lighter.", "search": "The learned potential PET-MAD relaxed 112 starts, which were made by docking it at random sites. It then tried 96 changes to the lowest. Another learned potential relaxed 144 more starts. DFT relaxed 5 of the proposed structures.", "known_errors": ["Against 9 binding energies of H, O and small molecules on Ru, Rh and Ir, derived from measurements, the mean absolute error was 0.33 eV (29% of the mean size) in rev-vdW-DF2, 0.49 (43%) in r²SCAN+rVV10, 0.33 (29%) in optB88-vdW and 0.29 (25%) in RPBE. In rev-vdW-DF2, all of them were too strong. RPBE's error is mostly that of NH₃ and two alkanes, which it binds too weakly or not at all. In rev-vdW-DF2, 7 differences between them of over 0.2 eV (0.61 on average) were 25% off, and 100% had the right sign. So rev-vdW-DF2 missed our pass mark (0.2 eV and 25%, with differences under 50% off and 85% right in sign). Trends between faces are barely tested. No measured case had a halogen, a precursor or a large ligand, or was on Mo or a compound.", "A random 75 early fragments were searched again, about three times as hard and from another seed. In rev-vdW-DF2 that found a state over 0.1 eV lower (3% of a mean formation energy) in 6 of them, by at most 0.8 eV. The larger ones among them had had about 50 to 65 starts on PET-MAD, where later ones have 112."], "formation_energy_eV": {"reaction": "3 CH4(g) + H2O(g) + NH3(g) → CH3NC(C)O* + 7 H2(g)", "rev-vdW-DF2": 2.66, "r²SCAN+rVV10": 3.03, "optB88-vdW": 2.69, "RPBE": 4.32, "range": "1.66 eV, 52% of their mean size (0.37 eV without RPBE)", "signs": "agree"}, "in_rev-vdW-DF2": {"bonded": "C to 4 Ru; N to 2 Ru", "bonds_to_the_slab_Å": {"C1–Ru(s)": [2.09, 2.11, 2.18, 2.18], "N4–Ru(s)": [2.11, 2.18]}, "own_bonds_Å": {"C1–C2": 1.5, "C2–O3": 1.21, "C2–N4": 1.47, "N4–C5": 1.47, "C5–H6": 1.1, "C5–H7": 1.1, "C5–H8": 1.11}, "bader_charge_e": -1.01, "bader_charges_e": {"C1": -0.61, "C2": 1.27, "O3": -1.1, "N4": -0.97, "C5": 0.31, "H6": 0.05, "H7": 0.06, "H8": -0.02}, "work_function_eV": {"clean": 5.2, "with_it": 5.34}, "d_band_centre_of_the_bonded_atoms_when_clean_eV": -1.38, "largest_move_of_a_slab_atom_Å": 0.09, "wavenumbers_cm-1": "61 116 135 178 257 296 304 347 406 553 651 698 762 973 1056 1063 1103 1351 1389 1428 1683 2790 2959 3008", "poses_and_their_eV_above_it_on_the_structures_mesh": [["C to 4 Ru; N to 2 Ru", 0.0], ["C to 3 Ru; N to 2 Ru", 0.26], ["C to 4 Ru; N to 2 Ru", 0.27], ["C to 4 Ru; N to 1 Ru", 0.36]], "structure_Å": "C1 0.00 0.00 0.83; C2 0.82 0.20 2.07; O3 0.56 0.03 3.24; N4 2.05 0.87 1.61; C5 2.67 1.70 2.65; H6 1.91 2.32 3.16; H7 3.17 1.06 3.40; H8 3.45 2.36 2.22; Ru(s) 1.23 1.45 -0.25; Ru(s) 1.17 -1.32 -0.28; Ru(s) -1.46 -1.31 0.06; Ru(s) -1.46 1.42 0.05; Ru(s) 3.39 0.06 0.09"}, "run_times": ["a search for a fragment's poses with the learned potential PET-MAD (64 atoms): 648 s on 16 vCPUs (Intel Xeon).", "relaxations with a learned potential, and not DFT (64 atoms): 21 s on one shared H100.", "rev-vdW-DF2 relaxation of a slab, 6 runs (56 to 64 atoms): 27 to 445 s each on 16 vCPUs (AMD EPYC, Intel Xeon).", "rev-vdW-DF2 single point on a slab, with a search for lower electronic states, 3 runs (56 to 64 atoms): 19 to 417 s each on 16 vCPUs (AMD EPYC, Intel Xeon).", "r²SCAN+rVV10 single point on a slab, with a search for lower electronic states, 2 runs (56 to 64 atoms): 107 to 189 s each on 16 vCPUs (AMD EPYC).", "optB88-vdW single point on a slab, with a search for lower electronic states, 2 runs (56 to 64 atoms): 68 to 71 s each on 16 vCPUs (Intel Xeon).", "RPBE single point on a slab, with a search for lower electronic states, 2 runs (56 to 64 atoms): 29 to 50 s each on 16 vCPUs (AMD EPYC).", "rev-vdW-DF2 force constants of an adsorbate by finite differences in the DFT code, 2 runs (64 atoms): 280 to 407 s each on 16 vCPUs (AMD EPYC, Intel Xeon)."]}